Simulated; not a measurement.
{"formula": "Sm2(Se2O5)2(SeO3)", "space_group": "P2_1/c", "property": "band gap", "method": {"name": "HSE06, without phonons or spin–orbit coupling", "program": "our DFT code", "known_error": "In our tests on crystals other than halides to which it gave 4 to 6 eV, HSE06 missed 14 measured band gaps by 0.4 eV on average, nearly always too narrow, and 28 edges of absorption by as much, either way."}, "notes": ["HSE06's band edges were sought on its k-mesh, at points where the ground state's bands lie at or near their edges, and where its own levels pointed to a narrower gap. So a place that symmetry doesn't fix is usually taken from those bands, and is only rough.", "Real 4f levels can lie within the gap, and absorb light below it.", "Coordinates of k are in the reciprocal axes of the conventional cell.", "The remaining notes are on the crystal's structure and ground state.", "Sm is calculated as trivalent, with its 4f electrons held in the core, so their moment and levels are left out. Its PAW file is pslibrary's, regenerated with an added f projector that was set by agreement with VASP.", "Sm's empty 4f level may really lie below the conduction band, and narrow the gap."], "values": {"band_gap_eV": 5.12, "gap_type": "indirect, but nearly direct", "valence_top_at": "zone-boundary point k = (0.5, 0, 0)", "conduction_bottom_at": "near k = (0.5, 0, −0.33)", "least_direct_gap_eV": 5.14, "least_direct_gap_at": "zone-boundary point k = (0.5, 0, 0)"}, "structure": {"cell": {"a": 9.931, "b": 10.144, "c": 12.819, "beta": 112.38}, "sites": [["Sm", "4e", 0.06, 0.1771, 0.4212], ["Sm", "4e", 0.1839, 0.7396, 0.4099], ["Se", "4e", 0.1071, 0.0875, 0.725], ["Se", "4e", 0.1569, 0.0598, 0.1802], ["Se", "4e", 0.3554, 0.7332, 0.1959], ["Se", "4e", 0.3642, 0.0842, 0.0395], ["Se", "4e", 0.4217, 0.0196, 0.6032], ["O", "4e", 0.0123, 0.5658, 0.9145], ["O", "4e", 0.0195, 0.6692, 0.7373], ["O", "4e", 0.0522, 0.178, 0.0917], ["O", "4e", 0.0946, 0.5718, 0.2642], ["O", "4e", 0.1826, 0.7441, 0.0973], ["O", "4e", 0.2054, 0.1196, 0.3096], ["O", "4e", 0.2028, 0.1291, 0.9443], ["O", "4e", 0.2888, 0.1294, 0.5602], ["O", "4e", 0.3323, 0.0961, 0.1704], ["O", "4e", 0.3394, 0.7281, 0.8154], ["O", "4e", 0.3576, 0.5786, 0.5173], ["O", "4e", 0.3632, 0.5569, 0.212], ["O", "4e", 0.3729, 0.6043, 0.0102]], "relaxed_in": "r²SCAN+rVV10", "starting_structure": "a calculated one from the Materials Project"}, "ground_state": {"method": "r²SCAN+rVV10", "program": "our DFT code", "energy_above_hull_meV_per_atom": 0, "band_gap_eV": 4.11, "magnetic_order_without_4f_moments": "none"}, "notes_on_the_results": {"notes": ["At their nearest, the two edges' k-points lie 0.18 Å⁻¹ apart."]}, "run_times": {"this_property": ["Our DFT code, HSE06 single point with band energies (80 atoms, 4 k-points, bands at 7 k-points): 28 min on 32 vCPUs (Intel Xeon)."]}}